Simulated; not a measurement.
{"series": "Impurities in place of O in the middle of the oxide, in a stack of monoclinic HfO₂(010) between TiN(001) electrodes, by the element", "what_changes": "the element", "about": "These values are gathered from the members' own records, and the series may have further members that aren't given here. A pair of members is compared in the methods that have both. The methods disagree on it if two put it in opposite orders, each by more than any stated margin, and it's otherwise too close to tell if one is within that margin. Signs are counted likewise. A percentage is null where the mean size is within the margin. Agreement between methods doesn't show that they're right.", "quantities": [{"quantity": "the formation energy at the electrode's Fermi level, with atoms from their elements, in eV", "methods_and_checks": ["Plane-wave PAW DFT, with waves that fade out about a cutoff of 510 eV and end at 561, a shifted 2×2×1 k-mesh and 0.2 eV of Gaussian smearing, extrapolated to none. The meta-GGA r²SCAN relaxed all the atoms, and so did the screened hybrid HSE06 for a defect that was put over 3.5 Å into the oxide. The other values, with the meta-GGA LAK's and the GGA PBEsol's, are single points on r²SCAN's structures. Each functional's last run had a search for lower electronic states, and a free spin unless a note says otherwise. A hybrid gives the oxide the widest gap of these, and is the least suited to the metal. Against 10 measured barriers for electrons, in stacks with stoichiometric interfaces, HSE06 was 1.34 eV off on average (42% of their size), mostly too low. That failed our check, as it did no better between like cases than predicting no change. Against 8 measured barriers for electrons, in stacks with oxidised interfaces, HSE06 was 0.80 eV off on average (25% of their size), mostly too low. That failed our check, as it did no better between like cases than predicting no change. A defect's shift of the barrier had the measured sign in 9 of 9 cases in HSE06, as a median over sites, though 7 of those medians were under 0.1 eV. No formation energy or size of a shift was checked. The cell is neutral, so any charge on the defect comes from the electrodes, whose Fermi level sets it. Every value is for this cell's 9.4 × 10¹³ defects per cm², with no correction to a lone defect. Inside the oxide that density favours smaller charges, lowers a positive defect's levels and raises a negative one's. No value has vibrations or temperature. The electrode has drawn O outwards, so that the oxide's outer layers are rebuilt and have O vacancies of their own. The site lies 9.9 Å from the electrode's outer plane at interface 1, in the monoclinic HfO₂, where O198 had three Hf."], "members": [{"member": "C", "note": "Its charge state is −2 in HSE06, LAK and r²SCAN. In HSE06 and r²SCAN the bonding also changed over 5 Å from the defect (O138–Hf153 and Hf153–O169), which is particular to this model, and the bands' shifts include that dipole. Atoms there moved by up to 1.0 Å, so in another cell the energy could differ by half an eV or more. By a continuum model that is good to about a factor of two, with a charge of −2 its periodic copies raise the formation energy by roughly 0.3 eV, against a lone defect's between the same electrodes. The clean oxide has filled states of its own in its gap, 0.6 eV under the Fermi level in r²SCAN.", "HSE06": 6.8, "LAK": 7.25, "r²SCAN": 7.16}, {"member": "Cl", "note": "Its charge state is +1 in HSE06, LAK and r²SCAN. The clean oxide has filled states of its own in its gap, 0.6 eV under the Fermi level in r²SCAN.", "HSE06": 5.96, "LAK": 6.24, "r²SCAN": 5.88}, {"member": "F", "note": "Its charge state is +1 in HSE06, LAK and r²SCAN. The clean oxide has filled states of its own in its gap, 0.6 eV under the Fermi level in r²SCAN.", "HSE06": 1.09, "LAK": 1.03, "r²SCAN": 1.03}, {"member": "H", "note": "Its charge state is +1 in HSE06, LAK and r²SCAN. The clean oxide has filled states of its own in its gap, 0.6 eV under the Fermi level in r²SCAN.", "HSE06": 5.72, "LAK": 5.89, "r²SCAN": 5.85}, {"member": "N", "note": "Its charge state is −1 in HSE06, LAK and r²SCAN. The clean oxide has filled states of its own in its gap, 0.6 eV under the Fermi level in r²SCAN.", "HSE06": 3.15, "LAK": 3.26, "r²SCAN": 3.2}], "agreement": {"margin": 0.05, "all methods": {"on_each_member's_sign": {"agree": 5, "disagree": 0}, "on_each_pair's_order": {"agree": 9, "disagree": 0, "too_close_to_tell": 1}}, "LAK against HSE06": {"on_each_member's_sign": {"agree": 5, "disagree": 0}, "on_each_pair's_order": {"agree": 10, "disagree": 0}, "mean_difference": 0.19, "mean_absolute_difference_as_percent_of_the_mean_size": 4.7, "mean_absolute_difference_in_changes_between_members_as_percent_of_their_mean_size": 8.4}, "r²SCAN against HSE06": {"on_each_member's_sign": {"agree": 5, "disagree": 0}, "on_each_pair's_order": {"agree": 9, "disagree": 0, "too_close_to_tell": 1}, "mean_difference": 0.08, "mean_absolute_difference_as_percent_of_the_mean_size": 3.0, "mean_absolute_difference_in_changes_between_members_as_percent_of_their_mean_size": 7.5}}}]}